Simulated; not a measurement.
{"formula": "Ca2ZnO3", "space_group": "Immm", "property": "large polarons", "method": {"name": "r²SCAN, by Fröhlich's model and Feynman's solution of it, from the band masses, the Born charges and the vibrations at Γ", "program": "dft", "known_error": "In our tests on six simple semiconductors and halides, the electrons' coupling lay within 20% of the value that follows from measurements in five (listed by Devreese, arXiv:cond-mat/0004497) and was half of it in CuCl (whose measured phonon we took from memory), and holes, edges of d or f bands and compounds of Pb, Bi or Po weren't tested."}, "notes": ["Masses are in electron masses, at the polar phonons' energy from each band edge, and α is the Fröhlich coupling. The model leaves out short-range forces, which can trap a carrier whatever its α.", "Here k is in the reciprocal vectors of the cell that is given.", "The remaining notes are on the crystal's structure and ground state.", "The gap in r²SCAN is typically 20 to 30% too narrow, by our tests."], "caution": "Some of these results are doubtful; see the notes after them.", "structure": {"cell": {"a": 3.251, "b": 4.703, "c": 9.702}, "sites": [["Ca", "4i", 0, 0, 0.3353], ["Zn", "2a", 0, 0, 0], ["O", "2d", 0.5, 0, 0.5], ["O", "4j", 0.5, 0, 0.1529]], "relaxed_in": "r²SCAN", "starting_structure": "a calculated one from the Alexandria database"}, "values": {"electron_frohlich_coupling": null, "electron_polaron_binding_meV": null, "electron_polaron_mass_m_e": null, "hole_frohlich_coupling": null, "hole_polaron_binding_meV": null, "hole_polaron_mass_m_e": null, "mean_longitudinal_polar_phonon_meV": null}, "ground_state": {"method": "r²SCAN", "program": "dft", "energy_above_hull_meV_per_atom": 90, "magnetic_order": "none"}, "notes_on_the_results": {"notes": ["A vibration at Γ is imaginary, at 126i cm⁻¹, so the crystal would distort. That vibration's kinetic energy is 52% O and 46% Zn.", "ε∞ is 3.96. What follows is for the undistorted crystal, and leaves out any vibration that stays imaginary with the long wave's own field. By the others, 1/ε∞ − 1/ε₀, as a mean over directions, is 0.303, which is over 1/ε∞, as it can be only in an unstable crystal. The longitudinal polar modes that screen most lie between 4 and 73 meV. One mean stands for them only roughly. Of all this, only ε∞ counts as a value.", "Electrons, at Γ: the conductivity mass is 0.38, and α uses ⟨√m⟩² = 0.38. Summed over the polar modes, α is 5.41, and with a mean phonon of 25 meV the length √(ħ/2mω) is 20.1 Å. The polaron is bound by 146 meV, and its mass is 1.8. None of these numbers for the electrons counts as a value, since the crystal would distort.", "Holes, at a point near k = (0, 0, 0.5): the conductivity mass is 1.2, and α uses ⟨√m⟩² = 1.5. Summed over the polar modes, α is 12.47, and with a mean phonon of 22 meV the length √(ħ/2mω) is 10.7 Å. The polaron is bound by 432 meV, and its mass is 890. With the band's anisotropy, the coupling is taken to add to the polaron's mass as α = 14.79 would in a round band. By direction and band, the masses run from about 0.58 to 6.8 or more, so one mass stands for them only roughly. The polaron's binding and mass are unsure, since so strongly coupled a carrier may well trap itself and hop, which a large polaron's model doesn't describe. None of these numbers for the holes counts as a value, since the crystal would distort, and since in r²SCAN another valley at the zone-boundary point k = (0.5, 0.5, 0), or a flat stretch of the band, lies within 0.05 eV of their edge, and the model leaves that out.", "The remaining notes are on the crystal's structure and ground state.", "The crystal's relaxation began in space group C2/m with 6 atoms in the primitive cell, and ended within 0.03 Å of the higher symmetry of space group Immm."]}, "run_times": {"this_property": ["r²SCAN DFPT Γ-point phonons, permittivity and Born charges with their ground state (6 atoms, 128 k-points, further k-points of its own for the field's response): 5 s on 16 vCPUs (AMD EPYC).", "r²SCAN single point with band energies, 5 runs (6 atoms, 128 k-points): from 8 s (bands at 32 k-points) to 14 s (bands at 54 k-points) on 4 vCPUs (Intel Xeon), summing to 57 s.", "Together these used 5.1 vCPU-minutes."]}}